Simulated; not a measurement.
{"formula": "NaIn(TeO3)2", "space_group": "Pbca", "property": "the gap in a hybrid made for molecules, with unscreened exchange at long range", "method": {"name": "a long-range corrected hybrid, starting from the crystal as relaxed in r²SCAN", "program": "dft", "settings": {"hybrid": "CAM-B3LYP"}, "run_in": "CAM-B3LYP", "as_run": ["The DFT code calculated the crystal as relaxed in r²SCAN, with no atom moved, in CAM-B3LYP, which has 19% exact exchange at short range and 65% at long range, with parameters fitted to molecules."], "in_general": "CAM-B3LYP (Yanai et al., 2004) and LC-ωPBE (Vydrov and Scuseria, 2006) lack a crystal's screening. Spin–orbit coupling and zero-point motion are left out. Allowing for those, in our tests CAM-B3LYP's gaps were 1 to 3 eV too wide in semiconductors and main-group oxides, and LC-ωPBE's 4 to 5, reaching 5 and 7 with partly filled d shells. CAM-B3LYP was within about 1 eV in alkali halides and alkaline-earth fluorides. The DFT code gives the levels and the moments. Our own scripts find the band edges, taking levels between the k-mesh's points from a like hybrid of shorter range."}, "notes": ["The DFT code calculated the crystal as relaxed in r²SCAN, with no atom moved, in CAM-B3LYP, which has 19% exact exchange at short range and 65% at long range, with parameters fitted to molecules."], "structure": {"cell": {"a": 8.314, "b": 13.644, "c": 10.667}, "sites": [["Na", "8c", 0.1072, 0.1423, 0.2675], ["In", "8c", 0.2055, 0.0136, 0.0031], ["Te", "8c", 0.0305, 0.0813, 0.7183], ["Te", "8c", 0.1529, 0.745, 0.0176], ["O", "8c", 0.001, 0.5134, 0.6269], ["O", "8c", 0.0989, 0.7329, 0.6837], ["O", "8c", 0.1047, 0.5325, 0.1338], ["O", "8c", 0.1594, 0.1683, 0.0463], ["O", "8c", 0.1839, 0.5555, 0.8304], ["O", "8c", 0.236, 0.1385, 0.4757]], "relaxed_in": "r²SCAN", "starting_structure": "a measured one from the Crystallography Open Database"}, "values": {"band_gap_by_CAM-B3LYP_in_eV": 7.37}, "notes_on_the_results": {"notes": ["Band gap (CAM-B3LYP): 7.37 eV, direct, at Γ. r²SCAN's own gap is 3.55 eV, and direct."]}, "run_times": {"this_calculation": ["CAM-B3LYP single point (80 atoms, 4 k-points): 3.2 min on 32 vCPUs (AMD EPYC).", "The DFT code, double-range-separated hybrid single point with band energies (80 atoms, 4 k-points, bands at 6 k-points): 12 min on 32 vCPUs (AMD EPYC).", "Together these used 8.4 vCPU-hours."]}}